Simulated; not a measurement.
{"material": "GaN with Gd on 4.17% of the cation sites, stress-free", "series": ["GaN with 2 X on cation sites, in a cell of 48 formula units, stress-free: the element X changes", "Wurtzites with 2 Gd on cation sites, in a cell of 48 formula units, stress-free: the host changes", "GaN with n Gd on cation sites, in a cell of 48 formula units, stress-free: the number n changes"], "method": "Plane-wave PAW DFT in our DFT code, with static nuclei, in a neutral periodic cell of 48 formula units, Ga46Gd2N48. Structures were searched with the learned potential PET-MAD, which also proposed the steps, and relaxed on r²SCAN+rVV10's forces at the k-point (¼, ¼, ¼). Values in r²SCAN, PBEsol and LDA are each relaxed again in that functional, on its own lattice, and HSE06's are single points on the r²SCAN+rVV10 structures. Energies, gaps and charges are taken on four k-points that include Γ, after a search for lower electronic states, which also tries spin in the main method, and in the others if the gap is narrow. A gap is between the last filled and the first empty level there, a defect's included. The smooth cutoff is centred at 570 eV, or 510 eV in HSE06. The cell's size and c/a are free, and it keeps its hexagonal shape. The cations are in one fixed quasi-random arrangement. The 4f shell of Gd is held in the core. Coordinations are Hoppe's effective ones, with their weighted bond lengths. The dopants' and vacancies' sites aren't searched again in the reversed state, so it can differ in energy. Uniform reversal is a climbing elastic band on which the columns of atoms along c are held in step. The atoms are otherwise free. A barrier is its top over the starting state. That top wasn't tested for a second unstable direction, so a lower way may lie beside it. The polarisation is half the charge that a reversal moves along c, by Berry phases. Those phases, and the images' and the reversed state's energies, are at (¼, ¼, ¼). The steepest slope is the field along c at which the band's own path would run downhill throughout. Nothing is relaxed in a field, so it only estimates the intrinsic coercive field. Real films switch by nuclei and moving walls, at lower fields. The free path holds no atoms, and its barrier depends on the cell's size. It was searched with PET-MAD, on which its way between the saddles rests. The other methods have only the saddle that is highest in the main one.", "known_errors": ["The checks against measurements give mean differences, for r²SCAN+rVV10 unless another method is named. Our marks were set beforehand. A value's is in brackets, and changes between compositions or stresses have to be within 50% of their size, with 80% going the right way.", "The polarisation, against the remanent one of AlScN, AlBN, AlYN, AlGdN, GaScN and ZnMgO films: 7% off on 15 values (mark 10%); the changes are 37% off; 6 of 6 go the right way. This met our marks.", "The steepest slope of a uniform reversal's energy against its polarisation, in stress-free cells, against alloy films' coercive fields: 4.0 times as large on 9 values (mark 50%). This missed our marks. In clamped AlScN it's 6 times. Films switch by nuclei and moving walls.", "That slope's relative changes, against those of coercive fields: the changes are 39% off; 12 of 14 go the right way. This met our marks.", "Barriers have no measured values. Other dopants weren't checked, nor the effects of vacancies.", "VASP's r²SCAN+rVV10 differs by 1% on 6 barriers (of 228 meV per formula unit on average).", "In undoped crystals, on 24 barriers (of 409 meV per formula unit on average), the differences from the RPA are 3% for r²SCAN+rVV10, 4% for r²SCAN, 8% for PBEsol, 4% for LDA and 2% for HSE06.", "The free path is searched twice, the second time harder, and the lower sound one is kept. ", "Our DFT code warns that the Berry phases' mesh is coarse, but 2×2×4 k-points changed 7 polarisations by 0.2% at most.", "Another quasi-random arrangement of the dopants changed 12 uniform barriers by 4% on average, and 19 meV per formula unit at most."], "starting_state": {"r²SCAN+rVV10": {"a_A": 3.204, "c_A": 5.204, "c_over_a": 1.624, "mean_u": 0.3774, "least_and_most_buckling_of_a_column_A": [0.48, 0.67], "volume_per_cation_site_A3": 23.13, "by_element": {"Ga": {"coordination": 4.0, "bond_A": 1.949, "bader_charge_e": 1.66}, "Gd": {"coordination": 4.0, "bond_A": 2.218, "bader_charge_e": 1.9}, "N": {"coordination": 3.9, "bond_A": 1.952, "bader_charge_e": -1.67}}}, "gap_eV": {"r²SCAN+rVV10": 2.37, "HSE06": 3.24}}, "uniform_reversal": {"by the layered hexagonal structure": {"motion": "Each buckled layer flattens, and buckles the other way.", "barrier_meV_per_formula_unit": {"r²SCAN+rVV10": 458.9, "r²SCAN": 464.6, "PBEsol": 434.6, "LDA": 451.7, "HSE06": 459.6}, "polarisation_uC_per_cm2": {"r²SCAN+rVV10": 131.2, "r²SCAN": 130.6, "PBEsol": 130.8, "LDA": 133.6}, "steepest_slope_as_a_field_there_and_back_MV_per_cm": {"r²SCAN+rVV10": [39.1, 39.2], "r²SCAN": [37.4, 37.5], "PBEsol": [37.3, 37.4], "LDA": [39.3, 39.4]}, "reversed_state's_energy_meV_per_formula_unit": {"r²SCAN+rVV10": 0.0, "r²SCAN": 0.0, "PBEsol": 0.0, "LDA": 0.0}, "r²SCAN+rVV10": {"anions'_mean_travel_against_the_cations_A": 1.276, "effective_charge_of_an_anion_over_that_travel_e": -2.97, "images": {"charge_switched_uC_per_cm2": [0.0, 6.5, 17.3, 35.7, 62.3, 94.9, 131.2, 167.4, 200.1, 226.7, 245.1, 255.8, 262.4], "energy_meV_per_formula_unit": [0.0, 22.2, 83.4, 179.2, 302.0, 413.6, 459.5, 413.8, 302.1, 179.3, 83.5, 22.3, 0.0], "largest_force_left_eV_per_A": 0.06}}, "top": {"r²SCAN+rVV10": {"a_A": 3.334, "c_A": 4.717, "c_over_a": 1.415, "mean_u": 0.5, "least_and_most_buckling_of_a_column_A": [0.0, 0.0], "volume_per_cation_site_A3": 22.7, "by_element": {"Ga": {"coordination": 3.5, "bond_A": 1.944, "bader_charge_e": 1.7}, "Gd": {"coordination": 4.5, "bond_A": 2.235, "bader_charge_e": 1.9}, "N": {"coordination": 3.5, "bond_A": 1.947, "bader_charge_e": -1.71}}}, "gap_eV": {"r²SCAN+rVV10": 1.8, "HSE06": 2.61}}}}, "lowest_free_path_found": {"search": "PET-MAD relaxed 10 paths, towards 1 reversed state. The one that was kept, by its r²SCAN+rVV10 top, began as the route by the layered hexagonal structure, taken by single columns. It has 20 high summits in PET-MAD, of which r²SCAN+rVV10 refined 2.", "barrier_meV_per_formula_unit": {"r²SCAN+rVV10": 111.6, "r²SCAN": 104.7, "PBEsol": 104.6, "LDA": 112.7, "HSE06": 100.8}, "r²SCAN+rVV10": {"barrier_eV_per_cell": 5.36, "barrier_over_the_lowest_uniform_one": 0.24, "columns_at_the_top": {"under a fifth of the way": 13, "on their way": 1, "over four fifths of the way": 10}}, "top": {"r²SCAN+rVV10": {"a_A": 3.213, "c_A": 5.315, "c_over_a": 1.654, "mean_u": 0.4828, "least_and_most_buckling_of_a_column_A": [-0.72, 0.72], "volume_per_cation_site_A3": 23.75, "by_element": {"Ga": {"coordination": 3.9, "bond_A": 1.944, "bader_charge_e": 1.66}, "Gd": {"coordination": 4.0, "bond_A": 2.221, "bader_charge_e": 1.92}, "N": {"coordination": 3.9, "bond_A": 1.948, "bader_charge_e": -1.67}}}, "gap_eV": {"r²SCAN+rVV10": 2.15, "HSE06": 3.01}}}, "changes": {"from": "GaN, stress-free", "the barrier to uniform reversal by the layered hexagonal structure, in meV per formula unit": {"r²SCAN+rVV10": -31.3, "r²SCAN": -30.8, "PBEsol": -33.5, "LDA": -35.3, "HSE06": -30.1, "methods_agree_on_the_sign": "yes"}, "the barrier on the lowest free path found, in meV per formula unit": {"r²SCAN+rVV10": -14.6, "r²SCAN": -15.3, "PBEsol": -13.9, "LDA": -13.9, "HSE06": -15.6, "methods_agree_on_the_sign": "yes"}, "the polarisation that reverses by the layered hexagonal structure, in μC/cm²": {"r²SCAN+rVV10": -3.0, "r²SCAN": -2.9, "PBEsol": -2.9, "LDA": -3.0, "methods_agree_on_the_sign": "yes"}}, "r²SCAN+rVV10_structure_at_the_top_by_the_layered_hexagonal_structure": {"cell_A": [[10.002, 0.0, 0.0], [0.0, 11.549, 0.0], [0.0, 0.0, 9.434]], "fractional_positions": {"Ga": "0.0009 0.0012 0.9675; 0.1656 0.2527 0.9674; 0.0037 0.1674 0.2176; 0.1660 0.4198 0.2179; 0.9967 0.0003 0.4709; 0.1636 0.2584 0.4713; 0.0009 0.1670 0.7210; 0.1659 0.4185 0.7207; 0.9991 0.4996 0.9677; 0.1662 0.7480 0.9665; 0.0033 0.6663 0.2178; 0.1636 0.9135 0.2131; 0.9963 0.4992 0.4711; 0.1614 0.7434 0.4719; 0.9991 0.6654 0.7213; 0.1638 0.9144 0.7246; 0.3318 0.0011 0.9676; 0.5003 0.2500 0.9677; 0.3300 0.1707 0.2138; 0.4974 0.4106 0.2177; 0.5026 0.2560 0.4710; 0.3325 0.1709 0.7243; 0.4997 0.4167 0.7210; 0.3335 0.4999 0.9674; 0.4975 0.7502 0.9626; 0.3287 0.6667 0.2181; 0.4979 0.9208 0.2117; 0.3336 0.5004 0.4714; 0.5020 0.7458 0.4771; 0.3323 0.6657 0.7206; 0.5025 0.9164 0.7261; 0.6677 0.0009 0.9681; 0.8341 0.2481 0.9681; 0.6664 0.1662 0.2174; 0.8364 0.4082 0.2175; 0.6713 0.9999 0.4706; 0.8340 0.2469 0.4708; 0.6665 0.1667 0.7213; 0.8344 0.4140 0.7213; 0.6675 0.4957 0.9645; 0.8362 0.7522 0.9642; 0.8385 0.9232 0.2168; 0.6700 0.4959 0.4749; 0.8364 0.7532 0.4756; 0.6682 0.6655 0.7212; 0.8338 0.9187 0.7222", "Gd": "0.3325 0.0010 0.4696; 0.6675 0.6656 0.2191", "N": "0.0035 0.0042 0.2140; 0.1656 0.2536 0.2148; 0.0031 0.1664 0.4729; 0.1635 0.4224 0.4659; 0.0011 0.0008 0.7245; 0.1652 0.2532 0.7238; 0.0005 0.1676 0.9657; 0.1671 0.4190 0.9727; 0.9969 0.5002 0.2158; 0.1661 0.7474 0.2146; 0.9965 0.6625 0.4748; 0.1462 0.9042 0.4669; 0.9995 0.4990 0.7230; 0.1658 0.7489 0.7237; 0.9989 0.6658 0.9642; 0.1661 0.9150 0.9710; 0.3299 0.0038 0.2103; 0.4979 0.2464 0.2150; 0.3323 0.1900 0.4732; 0.5021 0.4203 0.4737; 0.3317 0.0005 0.7273; 0.5018 0.2501 0.7237; 0.3321 0.1683 0.9649; 0.4982 0.4165 0.9650; 0.3353 0.5005 0.2224; 0.4798 0.7602 0.2153; 0.3325 0.6673 0.4755; 0.5202 0.9064 0.4734; 0.3326 0.4990 0.7163; 0.5001 0.7489 0.7243; 0.3326 0.6649 0.9632; 0.4999 0.9177 0.9644; 0.6675 0.9994 0.2132; 0.8365 0.2442 0.2228; 0.6647 0.1661 0.4663; 0.8344 0.4130 0.4739; 0.6674 0.0017 0.7255; 0.8329 0.2477 0.7161; 0.6674 0.1676 0.9724; 0.8348 0.4135 0.9650; 0.6677 0.4767 0.2155; 0.8538 0.7625 0.2218; 0.6701 0.6629 0.4784; 0.8339 0.9192 0.4741; 0.6679 0.4983 0.7238; 0.8339 0.7516 0.7177; 0.6682 0.6661 0.9614; 0.8342 0.9177 0.9650"}}, "run_times": ["one route's r²SCAN+rVV10 relaxations and elastic bands in our DFT code, with starts and steps from PET-MAD (96 atoms): 950 s on 4 vCPUs (AMD EPYC).", "a search for paths with PET-MAD, and its r²SCAN+rVV10 saddles in our DFT code, 2 runs (96 atoms): 1,485 to 3,396 s each on 16 vCPUs (AMD EPYC).", "r²SCAN+rVV10 single points in our DFT code, with a search for lower electronic states and Bader charges (96 atoms): 293 s on 16 vCPUs (AMD EPYC).", "the phases, bands and saddle relaxed again in r²SCAN, in our DFT code, with steps from PET-MAD (96 atoms): 479 s on 8 vCPUs (AMD EPYC).", "r²SCAN single points in our DFT code, with a search for lower electronic states (96 atoms): 138 s on 16 vCPUs (AMD EPYC).", "the phases, bands and saddle relaxed again in PBEsol, in our DFT code, with steps from PET-MAD (96 atoms): 294 s on 8 vCPUs (AMD EPYC).", "PBEsol single points in our DFT code, with a search for lower electronic states (96 atoms): 168 s on 16 vCPUs (AMD EPYC).", "the phases, bands and saddle relaxed again in LDA, in our DFT code, with steps from PET-MAD (96 atoms): 335 s on 8 vCPUs (AMD EPYC).", "LDA single points in our DFT code, with a search for lower electronic states (96 atoms): 122 s on 16 vCPUs (AMD EPYC).", "HSE06 single points in our DFT code, with a search for lower electronic states (96 atoms): 65 s on one H200.", "r²SCAN+rVV10 single points in our DFT code, with a search for lower electronic states and Berry phases (96 atoms): 311 s on 8 vCPUs (AMD EPYC).", "r²SCAN single points in our DFT code, with a search for lower electronic states and Berry phases (96 atoms): 168 s on 16 vCPUs (AMD EPYC).", "PBEsol single points in our DFT code, with a search for lower electronic states and Berry phases (96 atoms): 282 s on 16 vCPUs (Intel Xeon).", "LDA single points in our DFT code, with a search for lower electronic states and Berry phases (96 atoms): 141 s on 16 vCPUs (AMD EPYC)."]}